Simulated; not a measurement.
{"fragment": "cyclo[CH(O)CHCH2CH2CHCH]", "formula": "C6H8O", "face": "Rh(100)", "about": "Part of a network of reactions for the thermal atomic layer deposition of Rh on itself. The slab was cut from the crystal at rev-vdW-DF2's lattice (a = 3.811 Å), and is 7.6 Å thick, with its lowest 60% of atoms held. In rev-vdW-DF2 its surface energy is 14% above that of the lowest face that was tried, (111). In rev-vdW-DF2's tests of this slab with Cl, CO and an adatom, a finer k-mesh than the energies' moved an energy of adsorption by up to 0.01 eV (0.6%), a wider cell (where the site was the same) by 0.007 eV (0.4%), and more held layers by 0.02 eV (1.1%), where the percentages are of those energies' mean size.", "method": "Plane-wave PAW DFT. rev-vdW-DF2 made the structures and vibrations, from starts that learned potentials proposed, and r²SCAN+rVV10, optB88-vdW and RPBE are single points on those structures. optB88-vdW is close kin to rev-vdW-DF2, so their agreement shows little, and RPBE has no dispersion, so it binds large fragments too weakly. A star marks what is adsorbed. Each fragment is alone in its cell on a clean face, where a film that grows is crowded and rough. Energies are electronic, with no zero-point energy unless they say so. The slab is Rh80, with its lowest 48 atoms held, in a cell of 1.16 nm² by 25 Å, with a dipole correction. Its k-mesh is 2×2 shifted for structures and 3×3 for energies, which are extrapolated from a Gaussian smearing of 0.2 eV. Each energy had a search for lower electronic states. rev-vdW-DF2's also tested for a magnet, and the other methods have spin only where it found one. Free molecules and solids were relaxed in rev-vdW-DF2 too, in cells and meshes of their own, and each method has one cutoff for them and the slab. Atoms count as bonded within 1.22 times the sum of their covalent radii plus 0.1 Å, and hollows of different stacking aren't told apart. Wavenumbers are with the slab held still, so by the reduced mass the stretch of a bond to one of its atoms is too low, by up to about half where that atom is much the lighter.", "search": "The learned potential PET-MAD relaxed 112 starts, which were made by docking it at random sites. It then tried 96 changes to the lowest. Another learned potential relaxed 144 more starts. DFT relaxed 4 of the proposed structures.", "known_errors": ["Against 9 binding energies of H, O and small molecules on Ru, Rh and Ir, derived from measurements, the mean absolute error was 0.33 eV (29% of the mean size) in rev-vdW-DF2, 0.49 (43%) in r²SCAN+rVV10, 0.33 (29%) in optB88-vdW and 0.29 (25%) in RPBE. In rev-vdW-DF2, all of them were too strong. RPBE's error is mostly that of NH₃ and two alkanes, which it binds too weakly or not at all. In rev-vdW-DF2, 7 differences between them of over 0.2 eV (0.61 on average) were 25% off, and 100% had the right sign. So rev-vdW-DF2 missed our pass mark (0.2 eV and 25%, with differences under 50% off and 85% right in sign). Trends between faces are barely tested. No measured case had a halogen, a precursor or a large ligand, or was on Mo or a compound.", "A random 75 early fragments were searched again, about three times as hard and from another seed. In rev-vdW-DF2 that found a state over 0.1 eV lower (3% of a mean formation energy) in 6 of them, by at most 0.8 eV. The larger ones among them had had about 50 to 65 starts on PET-MAD, where later ones have 112."], "first_starts_that_became_something_else_on_PET-MAD": {"cyclo[C(O)CHCH2CH2CHCH]* + H*": 14, "cyclo[CCH(O)CHCH2CH2CH]* + H*": 7, "[CH]1[CH][CH]2[O][CH]2[CH2][CH2]1*": 6, "cyclo[C(O)CHCHCH2CHCH]* + 2 H*": 5, "others": 18}, "formation_energy_eV": {"reaction": "H2O(g) + 6 CH4(g) → cyclo[CH(O)CHCH2CH2CHCH]* + 9 H2(g)", "rev-vdW-DF2": 4.75, "r²SCAN+rVV10": 5.15, "optB88-vdW": 4.71, "RPBE": 7.51, "range": "2.80 eV, 51% of their mean size (0.44 eV without RPBE)", "signs": "agree"}, "in_rev-vdW-DF2": {"bonded": "O to 2 Rh; C to 1 Rh (×3)", "bonds_to_the_slab_Å": {"O1–Rh(s)": [2.06, 2.1], "C4–Rh(s)": [2.16], "C6–Rh(s)": [2.21], "C14–Rh(s)": [2.11]}, "own_bonds_Å": {"O1–C2": 1.44, "C2–C4": 1.51, "C4–C6": 1.42, "C6–C8": 1.51, "C8–C11": 1.53, "C2–C14": 1.52, "C11–C14": 1.52}, "bader_charge_e": -0.56, "bader_charges_e": {"O1": -0.92, "C2": 0.47, "C4": -0.1, "C6": -0.09, "C8": 0.03, "C11": 0.04, "C14": -0.11}, "work_function_eV": {"clean": 5.37, "with_it": 4.6}, "d_band_centre_of_the_bonded_atoms_when_clean_eV": -1.69, "largest_move_of_a_slab_atom_Å": 0.19, "wavenumbers_cm-1": "66 100 171 182 214 315 338 414 417 455 477 523 629 702 779 795 829 860 906 920 931 976 1012 1051 1061 1122 1151 1183 1231 1240 1266 1289 1307 1340 1370 1414 1425 2668 2802 2859 2924 2928 2967 3013 3027", "poses_and_their_eV_above_it_on_the_structures_mesh": [["O to 2 Rh; C to 1 Rh (×3)", 0.0], ["O to 2 Rh; C to 2 Rh; C to 1 Rh (×2)", 0.54]], "structure_Å": "O1 0.00 0.00 1.60; C2 0.02 -1.20 2.40; H3 -0.06 -0.84 3.45; C4 1.34 -1.90 2.21; H5 2.23 -1.29 2.42; C6 1.44 -3.31 2.28; H7 2.44 -3.73 2.46; C8 0.29 -4.17 2.75; H9 0.11 -5.01 2.02; H10 0.60 -4.69 3.67; C11 -1.01 -3.39 2.98; H12 -1.88 -4.04 2.85; H13 -1.02 -3.05 4.04; C14 -1.14 -2.14 2.12; H15 -2.09 -1.63 2.33; Rh(s) -1.37 0.11 0.06; Rh(s) 1.43 0.12 0.07; Rh(s) 1.43 -2.64 0.18; Rh(s) -1.30 -2.58 0.06"}, "run_times": ["a search for a fragment's poses with the learned potential PET-MAD (95 atoms): 792 s on 16 vCPUs (AMD EPYC).", "relaxations with a learned potential, and not DFT (95 atoms): 14 s on one shared H100.", "rev-vdW-DF2 relaxation of a slab, 5 runs (80 to 95 atoms): 67 to 495 s each on 16 vCPUs (AMD EPYC, Intel Xeon).", "rev-vdW-DF2 single point on a slab, with a search for lower electronic states, 3 runs (80 to 95 atoms): 36 to 823 s each on 16 vCPUs (AMD EPYC).", "r²SCAN+rVV10 single point on a slab, with a search for lower electronic states, 2 runs (80 to 95 atoms): 157 to 389 s each on 16 vCPUs (AMD EPYC).", "optB88-vdW single point on a slab, with a search for lower electronic states, 2 runs (80 to 95 atoms): 73 to 129 s each on 16 vCPUs (AMD EPYC, Intel Xeon).", "RPBE single point on a slab, with a search for lower electronic states, 2 runs (80 to 95 atoms): 65 to 153 s each on 16 vCPUs (AMD EPYC, Intel Xeon).", "rev-vdW-DF2 force constants of an adsorbate by finite differences in the DFT code, 3 runs (95 atoms): 761 to 1,206 s each on 16 vCPUs (AMD EPYC, Intel Xeon)."]}